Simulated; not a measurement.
{"formula": "CaPd2Ge2", "space_group": "I4/mmm", "property": "pair of antisites", "of": {"defect": "Ge and Pd on each other's sites", "charge": 0}, "method": {"name": "r²SCAN supercell, relaxed in a fixed cell", "program": "dft", "known_error": "It wasn't checked against measurement; in our tests larger cells changed it by up to 0.52 eV, and may change it by more where the two atoms aren't neighbours or leave their sites."}, "notes": ["Two nearby atoms of unlike elements, from among Ca, Ge and Pd, were exchanged in a supercell of 50 atoms that repeats every 9.6 Å, and all atoms were relaxed in the fixed cell."], "caution": "The crystal's structure or ground state is in some doubt; see the notes after the results.", "structure": {"cell": {"a": 4.294, "c": 10.165}, "sites": [["Ca", "2a", 0, 0, 0], ["Pd", "4d", 0, 0.5, 0.25], ["Ge", "4e", 0, 0, 0.3766]], "relaxed_in": "r²SCAN", "starting_structure": "a calculated one from the Materials Project"}, "values": {"energy_to_exchange_two_nearby_atoms_eV": 1.2}, "ground_state": {"method": "r²SCAN", "program": "dft", "energy_above_hull_meV_per_atom": 0, "magnetic_order": "none"}, "notes_on_the_results": {"notes": ["The cheapest pair that stays exchanged is Ge–Pd (2.50 Å), whose exchange takes 1.20 eV.", "The mean distance to the atoms that were nearest to each site goes from 2.50 to 2.62 Å with Pd on Ge's site (2 Ge and 3 Pd, which end at 2.36 to 2.79 Å) and from 2.50 to 2.56 Å with Ge on Pd's site (1 Pd and 3 Ge, which end at 2.43 to 2.65 Å).", "A learned potential (PET-OMat) gave DFT its first guesses, and found no other low minimum by pushing the atoms around this pair, leaving aside any in which it goes back. Also relaxed: Ca–Pd (5.43 Å), 2.06 eV higher. Ca–Pd (3.33 Å) doesn't count, since on relaxing one of the two atoms goes back to its own site. A further pair was relaxed only with that potential, which puts Ca–Ge (3.29 Å) higher, though it can misrank them.", "The remaining notes are on the crystal's structure and ground state.", "Learned potentials relaxed some other structures of this formula and put them higher, and DFT didn't calculate them, so one may still be lower."]}, "run_times": {"this_property": ["The learned potential PET-OMat, relaxations of a supercell with an antisite pair, 2 runs (50 atoms): 38 s (1 defect position) and 39 s (3 defect positions) on 16 vCPUs.", "r²SCAN relaxation in a fixed cell, 5 runs (50 atoms, 18 k-points): from 51 s (4 steps) to 2.8 min (17 steps) on 16 vCPUs (AMD EPYC), summing to 7.7 min.", "r²SCAN single point, 9 runs: from 25 s (5 atoms, 1,750 k-points) to 4.1 min (50 atoms, 175 k-points) on 16 vCPUs (AMD EPYC), summing to 16 min.", "r²SCAN single point (5 atoms, 180 k-points): 10 s on 4 vCPUs (AMD EPYC).", "Together these used 6.8 vCPU-hours.", "Its runs, timed or not, include those on the perfect crystal."]}}